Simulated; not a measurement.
{"formula": "Na2HfS3", "space_group": "C2/m", "property": "spin–orbit splittings at the band edges", "method": {"name": "r²SCAN with spin–orbit coupling", "program": "dft", "known_error": "In our tests on 11 semiconductors with no atom heavier than tellurium, r²SCAN's split-off energies were typically 5% under the measured ones (in Carrier and Wei, arXiv:cond-mat/0403409), while its gaps are usually too narrow, and its spin splittings have had only one test against measurement (Sakano et al., arXiv:1205.3005)."}, "notes": ["The bands, and so the gap, were made self-consistent with spin–orbit coupling, with no atom moved.", "The crystal has an inversion, which with time reversal keeps every level twofold, so no band's spins are split.", "Coordinates of k are in the reciprocal axes of the conventional cell.", "The remaining notes are on the crystal's structure and ground state.", "The gap in r²SCAN is typically 20 to 30% too narrow, by our tests."], "structure": {"cell": {"a": 6.617, "b": 11.471, "c": 6.925, "beta": 108.86}, "sites": [["Na", "2a", 0, 0, 0], ["Na", "2d", 0, 0.5, 0.5], ["Na", "4g", 0, 0.3425, 0], ["Hf", "4h", 0, 0.1682, 0.5], ["S", "4i", 0.2119, 0, 0.7204], ["S", "8j", 0.2439, 0.1814, 0.2788]], "relaxed_in": "r²SCAN", "starting_structure": "a calculated one, made by putting other elements into a structure from the Materials Project or the Crystallography Open Database and relaxing it with the learned potential PET-OMat"}, "values": {"r²SCAN_gap_without_the_coupling_eV": 2.46, "r²SCAN_gap_with_the_coupling_eV": 2.41, "valence_top_at": "Γ", "conduction_bottom_at": "zone-boundary point k = (0, 1, 0)", "valence_split_off_energy_eV": 0.16, "valence_spin_splitting_meV": 0, "valence_spin_splitting_coefficient_α_eV_Å": 0, "conduction_spin_splitting_meV": 0, "conduction_spin_splitting_coefficient_α_eV_Å": 0}, "ground_state": {"method": "r²SCAN", "program": "dft", "energy_above_hull_meV_per_atom": 0, "magnetic_order": "none"}, "notes_on_the_results": {"notes": ["Without the coupling, the valence edge at Γ has three levels within 222 meV. With it, the second pair of levels there lies 94 meV lower than the first, and the third 297 meV lower. That fits one threefold level which the crystal field has split, with a split-off energy of 162 meV, though the levels' orbitals weren't examined.", "Without the coupling, the conduction edge isn't a threefold level that lies clear of the other bands, so it gets no split-off energy."]}, "run_times": {"this_property": ["r²SCAN+SOC single point with band energies (12 atoms, 36 k-points, with a search for the band edges over many further k-points): 18 s on 16 vCPUs (Intel Xeon)."]}}